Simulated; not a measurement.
{"formula": "MgVAs2O7", "space_group": "P2_1/c", "property": "refractive index and optical absorption", "method": {"name": "r²SCAN+U by independent particles, moved to HSE06's gap, without excitons, local fields, phonons or spin–orbit coupling", "program": "dft", "known_error": "We have no test on magnets, and in our tests on 54 other crystals with direct gaps over 1.2 eV, it missed the refractive index measured below the gap by 3% on average."}, "notes": ["In a magnet one shift for all transitions is crude, and those within an ion's own shell, which colour many such crystals, are missing.", "The onsets share the error of HSE06's gap. In our tests on seven magnetic oxides of Ti or V, HSE06's gap was 0.9 to 2.2 eV wider than the measured one.", "Coordinates of k are in the reciprocal axes of the conventional cell.", "The remaining notes are on the crystal's structure and ground state.", "r²SCAN+U can choose the wrong magnetic order, or give one to a crystal that really has none.", "A U can give moments to a compound with one d electron that really has none, as it does the metal SrVO₃, and VO₂, whose ions really pair."], "caution": "The crystal's structure or ground state is in some doubt; see the notes after the results.", "structure": {"cell": {"a": 7.809, "b": 8.01, "c": 10.544, "beta": 121.68}, "sites": [["Mg", "4e", 0.2302, 0.0732, 0.119], ["V", "4e", 0.3138, 0.0527, 0.7049], ["As", "4e", 0.0319, 0.7224, 0.7331], ["As", "4e", 0.4486, 0.7157, 0.0261], ["O", "4e", 0.0215, 0.5767, 0.6149], ["O", "4e", 0.1396, 0.6018, 0.219], ["O", "4e", 0.1773, 0.666, 0.9184], ["O", "4e", 0.1901, 0.2458, 0.7792], ["O", "4e", 0.2555, 0.1854, 0.5704], ["O", "4e", 0.4375, 0.5915, 0.6111], ["O", "4e", 0.491, 0.5892, 0.1773]], "relaxed_in": "r²SCAN+U (U = 1 eV on V)", "starting_structure": "a calculated one from the Materials Project"}, "values": {"refractive_index_at_long_wavelengths": 1.89, "electronic_permittivity": 3.56, "refractive_index_at_589_nm": 1.93, "refractive_index_at_589_nm_by_polarisation": {"at 5° from a": 1.88, "nearly perpendicular to the ab plane": 1.94, "along b": 1.96}, "birefringence_at_long_wavelengths": 0.065, "birefringence_at_589_nm": 0.074, "abbe_number": 30, "onset_of_direct_absorption_at_1_per_μm_eV": 3.67, "onset_above_band_gap_eV": 0.06, "onset_of_direct_absorption_at_10_per_μm_eV": 4.42, "direct_absorption_at_589_nm_per_μm": 0, "efficiency_of_an_ideal_solar_cell_0.5_μm_thick_by_direct_absorption_percent": 0.6}, "ground_state": {"method": "r²SCAN+U", "program": "dft", "energy_above_hull_meV_per_atom": 70, "magnetic_order": "ferromagnetic", "kind_of_order_is_decided_in_this_method": false}, "notes_on_the_results": {"notes": ["Every transition is moved up by 1.47 eV, which makes the least direct gap 3.66 eV, as in HSE06. The band gap in HSE06 is 3.62 eV, and without phonons nothing is absorbed between the two.", "The transition across r²SCAN+U's least direct gap, at a point near k = (0.41, 0, 0.11), is forbidden or nearly so: its Kane energy 2|p|²/m is under 0.01 eV. The first transition at that point whose mean Kane energy is 1 eV or more lies 2.67 eV higher.", "Some polarisation reaches 1 per μm at 3.66 eV, and at 3.75 eV all of them do, a spread of 0.09 eV. The first polarisation lies along b and the last at 43° from c, 90° apart.", "Up to 11 eV, the mean ε₂, smoothed by 0.1 eV, has peaks of 0.31 at 3.8 eV, 0.73 at 4.5 eV and 4.8 at 8.7 eV.", "The remaining notes are on the crystal's structure and ground state.", "The magnetic order is undecided, since the lowest states are too close to rank with confidence.", "The gap depends on the order: in r²SCAN+U and on the same k-points, another state, with opposed spins and no net moment, has a gap that is 0.09 eV wider."]}, "run_times": {"this_property": ["HSE06 single point with band energies (44 atoms, 18 k-points, bands at 7 k-points, spin-polarised): 87 s on 32 vCPUs (Intel Xeon).", "r²SCAN+U single point with independent-particle optics (44 atoms, 72 k-points, 36-point k-mesh for the optics, 336 bands, k·p interpolation between the k-points, spin-polarised): 3.0 min on 16 vCPUs (Intel Xeon).", "r²SCAN+U single point with independent-particle optics (44 atoms, 72 k-points, 1 k-point for the optics, 81 empty bands, spin-polarised): 86 s on 16 vCPUs (AMD EPYC).", "Together these used 2.0 vCPU-hours."]}}